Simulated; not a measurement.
{"formula": "LiYF4", "space_group": "I4_1/a", "property": "the band gap in LAK, TASK, mTASK or HLE17, semilocal stand-ins for a hybrid", "method": {"name": "a meta-GGA made for gaps, starting from the crystal as relaxed in r²SCAN", "program": "VASP 6.6.1", "settings": {"functional": "mTASK"}, "run_in": "mTASK", "in_general": "Each meta-GGA is self-consistent on the ground state's structure and magnetic order, without spin–orbit coupling. In our tests against measured gaps, mean errors for s–p semiconductors and wide-gap insulators were: TASK +0.1 and −0.5 eV, mTASK +0.4 and +0.5, LAK −0.2 and −2.4, HLE17 −0.3 and −1.7, and r²SCAN −0.6 and −2.5. All were low for oxides with empty d shells, and TASK averaged −0.7 in oxides and fluorides. VASP gives the levels, and our own scripts find the band edges. Any check in GPAW calls Libxc through a wrapper of our own for LAK and HLE17, and makes some of its PAW files afresh."}, "values": {"band_gap_in_mTASK_in_eV": 10.85, "excess_of_the_least_direct_gap_over_the_band_gap_in_mTASK_in_eV": 0.05}, "structure": {"origin_choice": 2, "cell": {"a": 5.158, "c": 10.728}, "sites": [["Li", "4a", 0, 0.25, 0.125], ["Y", "4b", 0, 0.25, 0.625], ["F", "16f", 0.1636, 0.0306, 0.7941]], "relaxed_in": "r²SCAN", "starting_structure": "a measured one from the Crystallography Open Database"}, "notes_on_the_results": {"notes": ["Band gap in mTASK, by VASP, on the structure that r²SCAN gave: 10.85 eV, indirect, from Γ to a point near k = (0.36, 0.26, 0). The least direct gap is 10.90 eV, at Γ. Here k is in the reciprocal axes of the conventional cell.", "Band gap in r²SCAN itself, by our DFT code in the ground state: 8.92 eV, indirect, from the zone-boundary point k = (0, 0, 1) to Γ."]}, "run_times": {"this_calculation": ["VASP, mTASK ground state and band-edge search (12 atoms, 75 k-points): 2.5 min on 16 vCPUs (AMD EPYC)."]}}